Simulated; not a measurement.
{"formula": "Nb4ZnC3", "space_group": "P6_3/mmc", "property": "optical response and colour of a metal", "method": {"name": "r²SCAN", "program": "dft", "known_error": "In our tests on 21 metals, its reflectance near 633 nm missed the measured one by 4 percentage points in the median, but by 19 to 28 in copper, TiN and AuAl₂, and in an earlier test by 38 in VN."}, "notes": ["The spectrum is that of independent particles, without local fields or spin–orbit coupling. The free electrons' damping isn't calculated, but taken as 0.1 eV. The transitions between bands are smeared by 0.1 eV, and their lifetimes, which would smooth peaks and dips, are left out.", "A reflectance is a flat surface's at normal incidence, and the colour is that of its mirror reflection in daylight. They and ε are means over polarisations. The film is free-standing and has that mean ε, and the sunlight is AM1.5G. The sphere is far smaller than the wavelength, and a value for a range is a mean over photon energy. The dip is the lowest clear local minimum from 390 to 750 nm, and its place is only rough.", "The lowest plasmon is taken as the first energy at which ε₁ rises through zero with an ε₂ under 2, or under 5 if that zero is sharp. The strongest peak of energy loss can lie far higher. Over 8 eV ε₁ often grazes zero, so the plasmon can be many eV wide, and another zero could have counted. Its energy hasn't been tested against measurement."], "values": {"unscreened_plasma_energy_of_free_electrons_eV": 1.65, "least_unscreened_plasma_energy_over_polarisations_eV": 1.12, "polarisation_of_plasmon_and_onset": "across c", "lowest_plasmon_eV": 18.1, "interband_onset_eV": null, "reflectance_percent": {"450 nm": 58, "550 nm": 59, "633 nm": 55, "650 nm": 54}, "permittivity_at_633_nm": {"ε1": 12, "ε2": 29}, "dip_in_reflectance": {"wavelength_nm": 670, "reflectance_percent": 54}, "interband_ε2": {"0.5 eV": 40, "0.75 eV": 34, "1 eV": 37, "1.25 eV": 36, "1.5 eV": 40, "2 eV": 30, "3 eV": 17, "5 eV": 9.4}, "colour_CIELAB": {"L*": 81, "a*": -3, "b*": 0, "C*": 3}, "sunlight_absorbed_by_an_opaque_piece_percent": 42, "daylight_through_a_10_nm_film_percent": 14, "width_of_hyperbolic_range_eV": 0.0, "absorption_of_a_small_sphere_in_water_um2_per_um3": {"400 to 700 nm": 11, "700 to 1350 nm": 3.1}, "mean_interband_ε2_from_800_to_2500_nm": 37}, "structure": {"cell": {"a": 3.147, "c": 24.011}, "sites": [["Nb", "4e", 0, 0, 0.1586], ["Nb", "4f", "1/3", "2/3", 0.0557], ["Zn", "2c", "1/3", "2/3", 0.25], ["C", "2a", 0, 0, 0], ["C", "4f", "1/3", "2/3", 0.6102]], "relaxed_in": "r²SCAN", "starting_structure": "a calculated one from the Open Quantum Materials Database"}, "ground_state": {"method": "r²SCAN", "program": "dft", "energy_above_hull_meV_per_atom": 42, "magnetic_order": "none"}, "notes_on_the_results": {"notes": ["The free electrons' plasma energy is 1.65 eV (1.9 across c and 1.1 along c). The plasmon is given for light polarised across c, where the crystal conducts best. That polarisation's ε₁ first rises through zero at 0.20 eV, but with an ε₂ of 107 that is too damped to count as a plasmon. The lowest zero that is sharp, or has little loss, is the plasmon at 18.10 eV.", "Up to 8 eV, the mean ε₂ of the transitions between bands has local peaks of 40 at 1.4 eV and 12 at 6.9 eV. For light polarised across c, the ε₂ of the transitions between bands is already over 1 at 0.3 eV, the lowest energy that is looked at, so no onset is given. A clear window, in which it stays under 1 just above the plasmon, is looked for only where the plasmon lies under 5 eV.", "At 633 nm, depending on the polarisation, it reflects 54% across c and 57% along c, a contrast of 3 points.", "The absorption of a small sphere of it in water has no strong, clear peak between 0.5 and 5 eV, but rises to 47 μm² per μm³ by 5 eV. The sphere's plasmon needs ε₁ near −3.5 and a small ε₂.", "From 2.94 eV to 4.27 eV, ε₁ is negative for one polarisation and positive for another, and that is the widest of several such stretches. But to count as hyperbolic it has to be larger in size than ε₂ in both, and no such range is 0.05 eV wide. Within that stretch it comes nearest at 3.90 eV, where ε is −2.3 + 11i across c and 2.5 + 12i along c."]}, "run_times": {"this_property": ["r²SCAN single point with independent-particle optics (16 atoms, 392 k-points, 184 bands, k·p interpolation between the k-points): 4.4 min on 4 vCPUs (Intel Xeon)."]}}